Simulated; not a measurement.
{"formula": "Sc4GaC2S", "space_group": "P-6m2", "property": "relaxed structure and formation energy", "method": {"name": "r²SCAN", "program": "dft", "known_error": "On alloys and other crystals with few anions or none in our tests, it missed measured formation enthalpies by 0.05 eV per atom and volumes by 1.5% on average. Its competing phases and elements may have used any of our builds. Put on one zero, their energies agreed within 0.13 meV per atom in nine of ten, but about one magnetic run in fifty ended in another state."}, "notes": ["A learned potential took the relaxation's first steps, and DFT finished it. No distortion of lower symmetry was looked for, except any that an order of spins or orbitals brings, so the crystal may be unstable against one.", "The hull is built from a list of measured and predicted phases of these elements, in the same method. Most of those were relaxed by a learned potential and then loosely by DFT, which in a few left the potential's cell as it was.", "In our tests the cohesive energies of 22 transition metals missed by 0.4 eV per atom on average, and a compound carries its elements' errors in proportion.", "The states at the Fermi level are averaged over about 0.1 eV.", "A label such as Sc1 counts that element's sites, in the structure's order.", "Our list of phases has no other structure of this formula, so none was compared."], "caution": "Some of these results are doubtful; see the notes after them.", "values": {"formation_energy_eV_per_atom": -1.07, "energy_above_hull_meV_per_atom": 52, "cohesive_energy_eV_per_atom": 5.71, "band_gap_eV": 0.0, "states_at_fermi_level_per_eV_per_atom": 0.33, "unenhanced_sommerfeld_coefficient_mJ_per_K2_per_mol_of_atoms": 0.78, "density_g_per_cm3": 3.86, "volume_Å3_per_atom": 16.43, "magnetic_order": "none", "kind_of_order_is_decided_in_this_method": false, "list_of_orders": [{"order": "parallel spins", "energy_meV_per_magnetic_atom": -2.7}, {"order": "no moments", "energy_meV_per_magnetic_atom": 0}], "dimensions_of_bonding": 3, "is_polar": false, "nearest_neighbours_Å": {"Sc–C": 2.3, "Sc–S": 2.64, "Sc–Ga": 3.11}, "neighbours": {"Sc1": "3 C at 2.31 Å, 3 S at 2.64 Å and 10 Sc (3 at 3.13, 6 at 3.38 and 1 at 3.55 Å) [ScC₃S₃ octahedron, angles 80 to 94°]", "Sc2": "3 C at 2.30 Å, 3 Ga at 3.11 Å and 9 Sc (3 at 3.13 and 6 at 3.38 Å)", "Ga": "6 Sc at 3.11 Å", "C": "6 Sc (3 at 2.30 and 3 at 2.31 Å)", "S": "6 Sc at 2.64 Å"}, "shortest_distances_of_other_pairs_Å": {"Ga–Ga": 3.38}, "lowest_mixture_of_other_formulas": [{"formula": "Sc2CS", "space_group": "R-3m", "share_of_atoms": 0.5, "formation_energy_eV_per_atom": -1.551, "structure_is_from": "Alexandria"}, {"formula": "Sc3GaC", "space_group": "Pm-3m", "share_of_atoms": 0.268, "formation_energy_eV_per_atom": -0.786, "structure_is_from": "the Materials Project"}, {"formula": "Sc3C4", "space_group": "P4/mnc", "share_of_atoms": 0.125, "formation_energy_eV_per_atom": -0.554, "structure_is_from": "the Materials Project"}, {"formula": "ScGa2", "space_group": "Imma", "share_of_atoms": 0.107, "formation_energy_eV_per_atom": -0.624, "structure_is_from": "the Materials Project"}], "energy_above_that_mixture_meV_per_atom": 52}, "structure": {"cell": {"a": 3.379, "c": 13.296}, "sites": [["Sc", "2g", 0, 0, 0.3666], ["Sc", "2h", "1/3", "2/3", 0.182], ["Ga", "1a", 0, 0, 0], ["C", "2i", "2/3", "1/3", 0.2732], ["S", "1d", "1/3", "2/3", 0.5]], "relaxed_in": "r²SCAN", "before_relaxation": {"source": "a calculated one from the Open Quantum Materials Database", "space_group": "P-6m2", "cell": {"a": 3.381, "c": 13.316}, "sites": [["Sc", "2g", 0, 0, 0.3667], ["Sc", "2h", "1/3", "2/3", 0.1819], ["Ga", "1a", 0, 0, 0], ["C", "2i", "2/3", "1/3", 0.2729], ["S", "1d", "1/3", "2/3", 0.5]]}}, "notes_on_the_results": {"notes": ["Through its 3 C and 3 S, Sc1 shares a face with 1 Sc, edges with 9 Sc, and corners with 9 Sc (Sc–C/S–Sc 137 to 179°). Through its 3 C, Sc2 shares edges with 3 Sc, and corners with 9 Sc (Sc–C–Sc 95 to 179°). That count leaves out Ga.", "The formation energy is relative to hcp Sc (ferromagnetic in r²SCAN, unlike the real metal; the moments lower that metal by about 40 meV per Sc atom), α-Ga, graphite and orthorhombic S₈.", "The magnetic order is undecided, since the lowest states are too close to rank with confidence. One of them has a net moment of 0.3 μB per formula unit, and the values are for another.", "This is the lowest state found from six collinear starts. The list's distances and energies, per Ga, are from rougher runs with fewer k-points, on the structure relaxed from parallel spins. The differences below zero are too small for those runs to tell, and the lowest had no final run."]}, "run_times": {"relaxation_and_ground_state": ["The learned potential PET-MAD, first guess at the structure, which DFT may not use (8 atoms): 13 s on 4 vCPUs (AMD EPYC).", "r²SCAN single point, 9 runs (8 atoms): from 8 s (363 k-points, light settings) to 19 s (900 k-points) on 4 vCPUs (AMD EPYC), summing to 1.7 min.", "r²SCAN single point, 3 runs (16 atoms, spin-polarised, light settings): from 12 s (242 k-points) to 20 s (288 k-points) on 16 vCPUs (AMD EPYC), summing to 52 s.", "r²SCAN relaxation (8 atoms, 363 k-points, 6 steps): 18 s on 4 vCPUs (AMD EPYC).", "r²SCAN relaxation (8 atoms, 900 k-points, 5 steps): 17 s on 16 vCPUs (AMD EPYC).", "r²SCAN single point with band energies (8 atoms, 432 k-points, bands at 144 k-points): 17 s on 4 vCPUs (AMD EPYC).", "Together these used 29 vCPU-minutes."]}}